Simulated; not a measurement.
{"formula": "Ba6Si2O", "space_group": "P2_1/c", "property": "spin–orbit splittings at the band edges", "method": {"name": "r²SCAN with spin–orbit coupling", "program": "dft", "known_error": "In our tests on 11 semiconductors with no atom heavier than tellurium, r²SCAN's split-off energies were typically 5% under the measured ones (in Carrier and Wei, arXiv:cond-mat/0403409), while its gaps are usually too narrow, and its spin splittings have had only one test against measurement (Sakano et al., arXiv:1205.3005)."}, "notes": ["The bands, and so the gap, were made self-consistent with spin–orbit coupling, with no atom moved.", "The crystal has an inversion, which with time reversal keeps every level twofold, so no band's spins are split.", "Coordinates of k are in the reciprocal axes of the conventional cell."], "caution": "The crystal's structure or ground state is in some doubt; see the notes after the results.", "structure": {"cell": {"a": 7.584, "b": 8.145, "c": 13.327, "beta": 124.56}, "sites": [["Ba", "4e", 0.1269, 0.1999, 0.4437], ["Ba", "4e", 0.2406, 0.6788, 0.4472], ["Ba", "4e", 0.3412, 0.0317, 0.2386], ["Si", "4e", 0.2249, 0.0735, 0.7498], ["O", "2a", 0, 0, 0]], "relaxed_in": "r²SCAN", "starting_structure": "a calculated one from the Alexandria database"}, "values": {"r²SCAN_gap_without_the_coupling_eV": 0.15, "r²SCAN_gap_with_the_coupling_eV": 0.14, "valence_top_at": "zone-boundary point k = (0.5, 0, 0)", "conduction_bottom_at": "zone-boundary point k = (0.5, 0, 0)", "valence_spin_splitting_meV": 0, "valence_spin_splitting_coefficient_α_eV_Å": 0, "conduction_spin_splitting_meV": 0, "conduction_spin_splitting_coefficient_α_eV_Å": 0}, "ground_state": {"method": "r²SCAN", "program": "dft", "energy_above_hull_meV_per_atom": null, "magnetic_order": "none"}, "notes_on_the_results": {"notes": ["Without the coupling, neither edge is a threefold level that lies clear of the other bands, so no split-off energy is given.", "The remaining notes are on the crystal's structure and ground state.", "In r²SCAN, a gap as narrow as this crystal's is often half the real one, or less."]}, "run_times": {"this_property": ["r²SCAN+SOC single point with band energies (18 atoms, 24 k-points, with a search for the band edges over many further k-points): 47 s on 16 vCPUs (AMD EPYC)."]}}